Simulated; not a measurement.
{"formula": "Ca5Ni", "space_group": "Pnma", "property": "plasma frequency and Fermi velocity", "method": {"name": "r²SCAN", "program": "The DFT code and BoltzTraP2 26.3.1", "known_error": "In our tests on 28 metals, its plasma frequencies missed the measured ones by 13% in the median and were mostly too high, most of all in the magnets Fe and FeSn, at 1.7 and 2.6 times the measured."}, "notes": ["BoltzTraP2 interpolated the bands from 2262 irreducible k-points. The sums over the Fermi surface are at 300 K, without spin–orbit coupling. The plasma frequency is Drude's, unscreened. All electrons are taken to have one mean free path λ, which isn't calculated. Correlations that make electrons heavier are left out."], "structure": {"cell": {"a": 7.551, "b": 16.345, "c": 6.747}, "sites": [["Ca", "4c", 0.0898, 0.25, 0.1604], ["Ca", "8d", 0.0364, 0.6458, 0.3222], ["Ca", "8d", 0.1911, 0.5606, 0.8454], ["Ni", "4c", 0.2593, 0.25, 0.5381]], "relaxed_in": "r²SCAN", "starting_structure": "a calculated one from the Open Quantum Materials Database"}, "values": {"plasma_frequency_eV": 2.44, "rms_fermi_velocity_1e5_m_per_s": 3.16, "resistivity_times_mean_free_path_1e-16_ohm_m2": 28.1, "lowest_plasma_frequency_eV": 2.3, "highest_plasma_frequency_eV": 2.65, "resistivity_times_mean_free_path_along_best_axis_1e-16_ohm_m2": 24.6, "resistivity_times_mean_free_path_along_worst_axis_1e-16_ohm_m2": 31.5}, "ground_state": {"method": "r²SCAN", "program": "dft", "energy_above_hull_meV_per_atom": 30, "magnetic_order": "none"}, "notes_on_the_results": {"notes": ["The plasma frequency is 2.65 eV along a, 2.35 along c and 2.30 along b, with a root mean square of 2.44. On their own k-mesh, these sums have 0.79 states per eV and atom at the Fermi level.", "The resistivity times λ is 24.6 × 10⁻¹⁶ Ω m² along a, 29.0 along c and 31.5 along b, with a harmonic mean of 28.1."]}, "run_times": {"this_property": ["r²SCAN single point with band energies, 13 runs (24 atoms, 60 k-points): from 15 s (bands at 27 k-points) to 2.8 min (bands at 754 k-points) on 16 vCPUs, summing to 21 min.", "BoltzTraP2, band interpolation and Boltzmann transport, 6 runs (24 atoms): from 3 s (15 bands, 27 irreducible k-points) to 35 s (17 bands, 2,262 irreducible k-points) on 4 vCPUs (AMD EPYC), summing to 55 s.", "Together these used 5.6 vCPU-hours."]}}